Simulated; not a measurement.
{"material": "amorphous SiO₂/largely crystalline HfO₂ with an oxide layer of Al, at 10.9×10¹⁴ cations/cm²", "family": "thinner and thicker dipole layers between amorphous silica and largely crystalline hafnia", "design": {"dopant": "Al", "codopant": null, "share": 50, "cations": 12}, "added_cations_1e14_per_cm2": {"Al": 10.88}, "method": "Learned potentials made this structure. NEP89 quenched the two films, and PET-MAD relaxed them, and then, with every mass set to 25 u, melted the middle of the stack at 5000 K, held it at 3200 K for 4.5 ps, cooled it to 1400 K in 9 ps and then to 100 K, and relaxed it. r²SCAN at 500 eV (PAW, Γ point, dipole correction) then relaxed it for up to 12 steps, towards 0.12 eV/Å. Atoms tagged 0 stayed where the potentials put them, and those tagged 2 moved as one body. The undoped stacks' and crystalline oxides' values were calculated beforehand in the DFT code, with the same PAW files. A threshold shift is the vacuum step of a blank, which is the same stack with a layer of HfO₂, less this stack's. The blank's layer has as many cations as this one. What HSE06 adds to the blank is taken from a blank with eight. No cell was tested for whether bonds still join the silica to the hafnia.", "check_against_measurements": "At this dose the method failed its check. With La, Al and Y, mean shifts from the blank were 0.37 V off, where predicting no shift gives 0.29, though the three came out in the measured order. From the stack with no layer, which wasn't the check's zero, they were 0.20 V off. The measured values were interpolated or scaled from other doses, and the other elements and quantities are unchecked at this one. Measured with Al alone, in other stacks: +40 mV for each 10¹⁴/cm² (Suarez-Segovia et al., IEEE Electron Device Letters), and +0.12 V for 0.56 nm of its oxide (Zheng et al., IEEE Transactions on Electron Devices, 2022).", "limits": "There is no silicon channel, gate metal or fixed charge, and the layer was put at the interface by hand. The potentials have no explicit long-range electrostatics. PET-MAD's energies favour large dipoles more than r²SCAN's do, so it probably exaggerates differences between layers. The slab's free faces can set its gap. The melt's height is fixed by an assumed volume for each oxide, which the added thickness mostly repeats.", "note": "This is one small glass. Its step scatters from glass to glass by 0.6 to 1.2 V, depending on the layer, so only the mean of many is a prediction. A state's shares are as the DFT code divides it among the atoms, and another division would give other shares.", "zero_of_the_shifts": "The blank only adds HfO₂ to HfO₂, which should shift nothing, yet its vacuum step lies 0.41 ± 0.05 V from that of the stack with no layer, for an unknown cause. So the zero of these shifts is unsure by about that much, and those from the blank were mostly more negative than the measured ones.", "threshold_shift_of_all_cells_V": {"mean": 0.295, "standard_error": 0.088, "cells": 125, "mean_from_the_stack_with_no_layer": 0.718}, "r2SCAN": {"vacuum_step_hafnia_less_silica_eV": -0.965, "slab_gap_eV": 3.703, "highest_filled_state_shares": {"Si": 0.02, "O": 0.96, "Hf": 0.01, "Al": 0.02}, "lowest_empty_state_shares": {"Si": 0.5, "O": 0.5, "Hf": 0.0, "Al": 0.0}, "threshold_shift_V": -1.111, "largest_force_left_eV_per_angstrom": 0.096, "dopants": {"Al": {"effective_coordination_number": 4.14, "oxygen_bond_angstrom": 1.788, "share_of_its_oxygens_on_Si": 0.29, "share_of_its_oxygens_on_Hf": 0.53}}, "Si_O_Si_bridges": 42, "oxygens_on_one_Si": 11, "O_O_bonds": 0}, "structure_from_the_learned_potentials": {"cell_angstrom": [10.5, 10.5, 29.0], "elements": "Si Si Si O O Si O Si O O O O O Si O Si O Si O O O Si O O Si O O O O O Si Si Si O Si Si O Si O O O O Si O Si O O O O O Si Si O O O Si Si O O O Si O O Si O O O O O O O O Hf O O O Hf O O O O O O O O O O O Hf Hf O O O O Hf O Hf Hf Hf Hf Hf O O O O Hf O Hf O Hf Hf O O O O Hf O O Hf O Hf Hf Hf O O Hf Hf O Hf Hf O O O O Hf O O O O O O O O O O O O Al O Al O Al O O Al O Al Al Al Al O O O Al Al O O O O O Al Al O O", "tags": "100000100111101010100010000011111100110000011010001111111110111101101000122212212212222111111221112121211212122211211122211221112212212111221221111111111111111111111111111111", "positions_angstrom": [[7.215, 5.521, 14.49], [4.351, 6.326, 8.584], [2.448, 8.462, 7.735], [2.838, 4.144, 5.895], [7.627, 9.33, 5.037], [5.653, 1.527, 7.484], [5.218, 0.688, 8.757], [7.677, 0.293, 5.732], [6.146, 0.677, 6.165], [1.598, 3.656, 10.181], [8.616, 10.371, 14.57], [6.874, 4.708, 15.896], [4.275, 9.391, 15.071], [7.079, 5.138, 5.837], [8.768, 10.187, 11.804], [1.261, 4.443, 6.145], [2.962, 5.834, 9.637], [0.442, 7.311, 6.086], [4.151, 9.635, 10.552], [1.574, 8.473, 6.352], [0.241, 3.421, 5.344], [9.214, 2.897, 5.66], [9.066, 6.651, 11.848], [8.537, 1.519, 5.001], [8.112, 7.9, 5.667], [5.745, 7.101, 8.426], [7.882, 7.853, 7.288], [10.353, 6.924, 7.536], [8.78, 4.117, 10.907], [2.595, 9.698, 12.594], [0.031, 7.594, 9.017], [9.585, 10.19, 10.404], [9.754, 6.561, 13.306], [0.176, 6.013, 9.837], [7.291, 6.694, 8.277], [4.309, 4.074, 6.573], [5.188, 8.648, 12.73], [9.188, 0.495, 13.226], [3.362, 9.729, 8.083], [4.557, 2.524, 6.886], [8.149, 4.062, 5.276], [8.451, 0.153, 7.149], [8.473, 1.536, 8.018], [9.524, 8.696, 9.625], [3.841, 0.126, 9.336], [7.405, 5.312, 7.429], [1.476, 8.276, 9.024], [3.285, 7.091, 7.649], [7.002, 2.208, 8.087], [9.685, 7.836, 5.233], [4.188, 9.778, 12.183], [9.082, 5.628, 10.632], [8.092, 6.407, 9.607], [5.92, 6.596, 14.735], [0.308, 0.259, 13.414], [1.372, 0.207, 12.229], [2.562, 2.502, 10.814], [9.086, 0.927, 9.429], [0.655, 10.337, 10.804], [4.376, 4.826, 8.008], [4.905, 2.375, 12.505], [7.294, 4.541, 13.275], [3.911, 3.127, 11.423], [1.59, 4.967, 9.26], [0.984, 4.418, 7.764], [2.88, 1.385, 9.661], [4.652, 0.769, 12.574], [9.368, 2.627, 7.258], [8.88, 2.041, 12.959], [7.318, 6.586, 5.103], [1.026, 5.926, 5.507], [5.529, 4.662, 5.648], [1.328, 10.101, 19.937], [3.859, 6.439, 22.177], [6.346, 1.192, 23.936], [3.859, 9.938, 22.178], [6.829, 2.755, 19.949], [6.388, 6.439, 21.979], [1.141, 6.435, 22.0], [9.294, 2.844, 15.803], [6.345, 4.69, 23.933], [3.547, 1.185, 23.997], [5.27, 1.12, 20.279], [8.786, 8.187, 23.999], [1.101, 4.685, 23.956], [6.346, 8.195, 23.929], [9.116, 2.932, 22.185], [6.92, 0.972, 16.318], [6.824, 9.91, 19.696], [4.016, 8.309, 18.614], [5.332, 8.144, 20.159], [2.813, 10.041, 18.137], [5.544, 2.871, 18.372], [6.388, 9.946, 21.975], [2.398, 6.436, 23.58], [0.286, 9.889, 18.212], [4.115, 4.56, 18.73], [3.468, 2.926, 15.707], [10.233, 1.184, 22.479], [9.444, 8.265, 18.528], [7.639, 9.937, 23.564], [2.798, 6.641, 14.513], [1.143, 9.937, 21.999], [0.302, 4.001, 17.795], [1.42, 1.482, 16.411], [2.398, 2.934, 23.579], [8.983, 6.024, 18.164], [10.23, 4.683, 22.482], [7.862, 8.026, 19.857], [7.639, 6.436, 23.566], [2.398, 9.936, 23.58], [9.115, 9.934, 22.183], [0.026, 8.298, 20.349], [0.131, 1.293, 20.332], [6.39, 2.935, 21.977], [1.361, 2.947, 19.85], [1.672, 3.859, 15.299], [0.45, 6.291, 15.787], [7.638, 2.933, 23.566], [3.546, 8.186, 23.996], [4.977, 4.688, 22.46], [7.55, 2.842, 16.552], [6.715, 6.34, 19.9], [1.143, 2.93, 21.997], [3.861, 2.937, 22.181], [1.702, 6.564, 20.01], [4.085, 1.262, 18.627], [2.602, 1.251, 20.042], [4.976, 8.19, 22.458], [4.978, 1.188, 22.459], [5.841, 5.996, 18.132], [1.102, 8.187, 23.957], [8.785, 4.683, 23.997], [2.9, 2.946, 18.205], [10.232, 8.186, 22.482], [2.523, 4.589, 20.147], [7.784, 1.064, 20.084], [2.601, 8.398, 20.115], [1.102, 1.188, 23.956], [8.788, 1.182, 23.998], [4.269, 1.258, 16.492], [9.116, 6.436, 22.187], [3.545, 4.688, 23.994], [3.338, 6.414, 18.804], [10.46, 7.95, 13.667], [4.451, 2.903, 14.02], [4.218, 4.585, 16.546], [0.448, 2.935, 16.27], [6.587, 9.057, 15.684], [9.148, 4.486, 19.097], [7.791, 4.674, 20.226], [5.644, 8.381, 14.376], [6.356, 2.563, 11.92], [9.368, 8.513, 16.432], [3.116, 8.081, 15.404], [8.035, 9.727, 18.043], [5.312, 6.004, 16.404], [5.421, 10.373, 16.238], [0.055, 5.728, 17.346], [1.469, 10.323, 16.947], [4.22, 7.48, 16.71], [1.865, 1.748, 12.047], [8.255, 3.115, 18.373], [1.501, 5.504, 14.554], [0.137, 8.044, 15.366], [10.461, 4.555, 20.296], [8.546, 6.433, 14.442], [1.608, 8.934, 15.86], [0.318, 5.348, 13.284], [5.263, 4.711, 20.372], [8.094, 9.84, 16.158], [7.898, 3.258, 12.237], [0.781, 6.974, 18.306], [5.344, 9.976, 18.126]]}, "structure_after_r2SCAN": {"cell_angstrom": [10.5, 10.5, 29.0], "elements": "Si Si Si O O Si O Si O O O O O Si O Si O Si O O O Si O O Si O O O O O Si Si Si O Si Si O Si O O O O Si O Si O O O O O Si Si O O O Si Si O O O Si O O Si O O O O O O O O Hf O O O Hf O O O O O O O O O O O Hf Hf O O O O Hf O Hf Hf Hf Hf Hf O O O O Hf O Hf O Hf Hf O O O O Hf O O Hf O Hf Hf Hf O O Hf Hf O Hf Hf O O O O Hf O O O O O O O O O O O O Al O Al O Al O O Al O Al Al Al Al O O O Al Al O O O O O Al Al O O", "tags": "100000100111101010100010000011111100110000011010001111111110111101101000122212212212222111111221112121211212122211211122211221112212212111221221111111111111111111111111111111", "positions_angstrom": [[7.312, 5.718, 14.482], [4.351, 6.326, 8.584], [2.448, 8.462, 7.735], [2.838, 4.144, 5.895], [7.627, 9.33, 5.037], [5.653, 1.527, 7.484], [5.222, 0.681, 8.751], [7.677, 0.293, 5.732], [6.146, 0.677, 6.165], [1.564, 3.688, 10.166], [8.621, 10.504, 14.523], [6.993, 4.921, 15.892], [4.4, 9.671, 15.057], [7.079, 5.138, 5.837], [8.792, 10.289, 11.793], [1.261, 4.443, 6.145], [2.961, 5.849, 9.63], [0.442, 7.311, 6.086], [4.113, 9.719, 10.582], [1.574, 8.473, 6.352], [0.241, 3.421, 5.344], [9.214, 2.897, 5.66], [9.121, 6.773, 11.828], [8.537, 1.519, 5.001], [8.112, 7.9, 5.667], [5.745, 7.101, 8.426], [7.882, 7.853, 7.288], [10.353, 6.924, 7.536], [8.802, 4.208, 10.93], [2.632, 9.811, 12.66], [0.026, 7.62, 9.01], [9.615, 10.231, 10.402], [9.852, 6.751, 13.273], [0.188, 6.052, 9.83], [7.291, 6.694, 8.277], [4.309, 4.074, 6.573], [5.282, 8.85, 12.755], [9.199, 0.632, 13.192], [3.362, 9.729, 8.083], [4.557, 2.524, 6.886], [8.149, 4.062, 5.276], [8.451, 0.153, 7.149], [8.473, 1.536, 8.018], [9.535, 8.743, 9.612], [3.827, 0.156, 9.323], [7.405, 5.312, 7.429], [1.476, 8.285, 9.018], [3.285, 7.091, 7.649], [7.002, 2.208, 8.087], [9.685, 7.836, 5.233], [4.215, 9.921, 12.206], [9.116, 5.71, 10.647], [8.124, 6.455, 9.596], [6.056, 6.833, 14.729], [0.317, 0.406, 13.402], [1.392, 0.275, 12.235], [2.564, 2.554, 10.764], [9.121, 0.955, 9.415], [0.685, 10.344, 10.82], [4.376, 4.826, 8.008], [4.887, 2.541, 12.481], [7.326, 4.735, 13.265], [3.894, 3.228, 11.359], [1.585, 4.996, 9.253], [0.984, 4.418, 7.764], [2.884, 1.444, 9.601], [4.654, 0.933, 12.53], [9.368, 2.627, 7.258], [8.868, 2.172, 12.94], [7.318, 6.586, 5.103], [1.026, 5.926, 5.507], [5.529, 4.662, 5.648], [1.503, 10.387, 19.898], [4.06, 6.738, 22.144], [6.547, 1.491, 23.903], [4.06, 10.237, 22.145], [7.016, 3.056, 19.92], [6.589, 6.738, 21.946], [1.342, 6.734, 21.967], [9.394, 3.081, 15.788], [6.546, 4.989, 23.9], [3.747, 1.484, 23.964], [5.454, 1.427, 20.245], [8.986, 8.485, 23.966], [1.301, 4.984, 23.923], [6.547, 8.494, 23.896], [9.316, 3.231, 22.151], [7.057, 1.214, 16.297], [6.992, 10.206, 19.688], [4.178, 8.586, 18.599], [5.504, 8.439, 20.141], [2.966, 10.324, 18.085], [5.739, 3.158, 18.314], [6.588, 10.244, 21.942], [2.598, 6.735, 23.546], [0.442, 10.185, 18.178], [4.284, 4.848, 18.703], [3.54, 3.182, 15.731], [10.434, 1.482, 22.446], [9.604, 8.551, 18.507], [7.839, 10.236, 23.531], [2.913, 6.951, 14.45], [1.343, 10.236, 21.965], [0.425, 4.316, 17.736], [1.563, 1.788, 16.38], [2.598, 3.233, 23.546], [9.141, 6.332, 18.138], [10.431, 4.982, 22.449], [8.038, 8.317, 19.852], [7.839, 6.735, 23.533], [2.598, 10.235, 23.547], [9.316, 10.233, 22.149], [0.203, 8.59, 20.312], [0.318, 1.591, 20.299], [6.591, 3.234, 21.943], [1.543, 3.23, 19.821], [1.777, 4.153, 15.274], [0.587, 6.594, 15.722], [7.839, 3.232, 23.532], [3.746, 8.485, 23.962], [5.178, 4.987, 22.427], [7.661, 3.082, 16.577], [6.899, 6.635, 19.865], [1.344, 3.229, 21.964], [4.062, 3.236, 22.147], [1.858, 6.836, 19.964], [4.264, 1.542, 18.597], [2.784, 1.533, 20.0], [5.177, 8.489, 22.425], [5.179, 1.487, 22.426], [5.988, 6.316, 18.092], [1.302, 8.486, 23.923], [8.985, 4.982, 23.964], [3.069, 3.226, 18.157], [10.432, 8.485, 22.448], [2.707, 4.856, 20.112], [7.96, 1.357, 20.067], [2.769, 8.69, 20.075], [1.303, 1.486, 23.923], [8.989, 1.481, 23.965], [4.414, 1.53, 16.469], [9.316, 6.734, 22.154], [3.745, 4.986, 23.961], [3.512, 6.697, 18.81], [10.5, 8.177, 13.604], [4.433, 3.09, 13.982], [4.333, 4.867, 16.513], [0.549, 3.226, 16.229], [6.683, 9.263, 15.744], [9.33, 4.786, 19.058], [7.984, 4.981, 20.2], [5.765, 8.62, 14.401], [6.342, 2.762, 11.918], [9.508, 8.77, 16.407], [3.217, 8.374, 15.369], [8.187, 10.005, 18.03], [5.411, 6.291, 16.384], [5.549, 10.635, 16.227], [0.195, 6.044, 17.285], [1.616, 10.611, 16.909], [4.303, 7.75, 16.674], [1.883, 1.802, 11.998], [8.436, 3.398, 18.366], [1.644, 5.789, 14.505], [0.249, 8.337, 15.292], [10.653, 4.871, 20.252], [8.673, 6.577, 14.426], [1.712, 9.24, 15.794], [0.472, 5.595, 13.232], [5.455, 4.994, 20.329], [8.199, 10.065, 16.161], [7.893, 3.411, 12.257], [0.954, 7.266, 18.253], [5.495, 10.264, 18.115]]}, "run_times": ["melt and quench of 2 cells with the learned potential PET-MAD, 64 runs (174 atoms): 3,056 to 6,190 s each on 4 vCPUs (AMD EPYC).", "r²SCAN relaxation, 128 runs (174 atoms): 103 to 1,002 s each on 16 vCPUs (AMD EPYC, Intel Xeon).", "HSE06 single point, 4 runs (174 atoms): 357 to 930 s each on 16 vCPUs (AMD EPYC, Intel Xeon)."]}